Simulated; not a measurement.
{"formula": "Ba3Ac2PuN6", "space_group": "C2/m", "property": "magnetic ground state among collinear orders", "method": {"name": "r²SCAN", "program": "dft", "known_error": "On compounds of Ce, Yb and the actinides in our tests, it told rightly whether a magnet has a net moment or is an antiferromagnet in 29 of 41, and gave moments to 30 of 43 that have no magnetic order."}, "notes": ["The moments are spins alone, and a site's is that within a sphere whose radius is about 0.4 of its atom's shortest bond.", "A label such as N1 counts that element's sites, in the structure's order.", "The values with spin–orbit coupling rest on a further run, with no atom moved and the spins started along c. All the others leave it out. A small change in an actinide's spin doesn't show that the coupling matters little.", "A partly filled 5f shell has several states in r²SCAN, and a calculation can end in one that is up to 0.1 eV per atom above the lowest, with another gap and another ranking of the magnetic orders.", "The moments on plutonium are the spins alone, without the orbital moment, which opposes the spin and is usually as large or larger. The real moments on plutonium, and their order, may be quite different, or they may vanish.", "r²SCAN puts the filled 5f levels of plutonium too high and the empty ones too low, so the real gap may be much wider than r²SCAN's."], "caution": "Some of these results are doubtful; see the notes after them.", "structure": {"cell": {"a": 6.64, "b": 11.354, "c": 6.768, "beta": 108.58}, "sites": [["Ba", "2a", 0, 0, 0], ["Ba", "4g", 0, 0.3403, 0], ["Ac", "4h", 0, 0.1633, 0.5], ["Pu", "2d", 0, 0.5, 0.5], ["N", "4i", 0.2599, 0, 0.7316], ["N", "8j", 0.1977, 0.3655, 0.6825]], "relaxed_in": "r²SCAN", "starting_structure": "a calculated one from the Alexandria database"}, "values": {"magnetic_order": "ferromagnetic", "kind_of_order_is_decided_in_this_method": false, "net_moment_μB_per_formula_unit": 2.0, "magnetisation_T": 0.096, "site_moments_μB": {"Pu": 2.34, "N1": -0.06, "N2": -0.15}, "with_spin_orbit": {"sizes_of_spin_moments_μB": {"Pu": 2.11}, "net_spin_moment_μB_per_formula_unit": 1.89}, "without_it_on_the_same_k_points": {"sizes_of_spin_moments_μB": {"Pu": 2.34}, "net_spin_moment_μB_per_formula_unit": 2.0}, "list_of_orders": [{"order": "parallel spins", "energy_meV_per_magnetic_atom": 0}, {"order": "spins opposed in none of the Pu–Pu pairs at 6.58 Å and all at 6.77 Å", "energy_meV_per_magnetic_atom": 0.6}, {"order": "spins opposed in half of the Pu–Pu pairs at 6.58 Å and none at 6.77 Å", "energy_meV_per_magnetic_atom": 1.1}, {"order": "spins opposed in half of the Pu–Pu pairs at 6.58 Å and all at 6.77 Å", "energy_meV_per_magnetic_atom": 1.1}, {"order": "spins opposed in all of the Pu–Pu pairs at 6.58 Å and all at 6.77 Å", "energy_meV_per_magnetic_atom": 3.4}]}, "ground_state": {"method": "r²SCAN", "program": "dft", "energy_above_hull_meV_per_atom": 34}, "notes_on_the_results": {"notes": ["By their coarse meshes of k-points, the list's energies can be several meV off.", "The magnetic order is undecided, since the lowest states are too close to rank with confidence. One of them has opposed spins and no net moment, and the values are for another.", "This is the lowest state found from eight collinear starts. The list's distances and energies, per Pu, are from rougher runs with fewer k-points, on the structure relaxed from parallel spins. With the full k-points, and relaxed only where that promised a gain, the best other state lies 0.8 meV per Pu higher. The gap depends on the order: in r²SCAN and on the same k-points, another state, with opposed spins and no net moment, has a gap that is 0.13 eV wider. The list leaves out further states, from +4.3 up."]}}